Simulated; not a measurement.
{"formula": "Ba3CaSn2O9", "space_group": "P-3m1", "property": "plasma frequency and Fermi velocity", "method": {"name": "r²SCAN", "program": "The DFT code and BoltzTraP2 26.3.1", "known_error": "In our tests on 28 metals, its plasma frequencies missed the measured ones by 13% in the median and were mostly too high, most of all in the magnets Fe and FeSn, at 1.7 and 2.6 times the measured."}, "notes": ["BoltzTraP2 interpolated the bands from 306 irreducible k-points. The sums over the Fermi surface are at 300 K, without spin–orbit coupling. The plasma frequency is Drude's, unscreened. All electrons are taken to have one mean free path λ, which isn't calculated. Correlations that make electrons heavier are left out.", "These are the figures of the magnetic order that is given, and can change much with that order.", "The remaining notes are on the crystal's structure and ground state.", "r²SCAN can give a metal moments that are too large, or that the real one lacks, and can choose the wrong order."], "caution": "The crystal's structure or ground state is in some doubt; see the notes after the results.", "structure": {"cell": {"a": 5.927, "c": 7.493}, "sites": [["Ba", "1a", 0, 0, 0], ["Ba", "2d", "1/3", "2/3", 0.3359], ["Ca", "1b", 0, 0, 0.5], ["Sn", "2d", "1/3", "2/3", 0.8449], ["O", "3e", 0.5, 0, 0], ["O", "6i", 0.1749, 0.8251, 0.6812]], "relaxed_in": "r²SCAN", "starting_structure": "a calculated one from the Alexandria database"}, "values": {"plasma_frequency_eV": 1.49, "rms_fermi_velocity_1e5_m_per_s": 1.74, "resistivity_times_mean_free_path_1e-16_ohm_m2": 40.5, "lowest_plasma_frequency_eV": 0.72, "highest_plasma_frequency_eV": 1.75, "resistivity_times_mean_free_path_along_best_axis_1e-16_ohm_m2": 29.6, "resistivity_times_mean_free_path_along_worst_axis_1e-16_ohm_m2": 153, "spin_polarisation_of_current_percent": -100}, "ground_state": {"method": "r²SCAN", "program": "dft", "energy_above_hull_meV_per_atom": 115, "magnetic_order": "ferromagnetic", "kind_of_order_is_decided_in_this_method": false}, "notes_on_the_results": {"notes": ["The plasma frequency is 1.75 eV in the ab plane and 0.72 along c, with a root mean square of 1.49.", "The resistivity times λ is 29.6 × 10⁻¹⁶ Ω m² in the ab plane and 153 along c, with a harmonic mean of 40.5.", "The mean plasma frequency is 0.00 eV for the majority spin and 1.49 eV for the minority spin, which add in squares. In these sums the two spins have 0.00 and 0.43 states per eV and atom. With one relaxation time, the current's spin polarisation is 100%, in favour of the minority spin.", "The remaining notes are on the crystal's structure and ground state.", "The magnetic order is undecided, since the lowest states are too close to rank with confidence.", "The ground state's Fermi level lies about 0.3 eV below a gap of about 3.3 eV, with 2 holes between them for every 15 atoms. The crystal's carriers and moments are those of holes in its anions' p bands. A functional without exact exchange spreads such holes too far, and so can a hybrid on the same symmetric structure. A real crystal would probably trap them, on single anions or in bonds between two, and not be a magnetic metal."]}, "run_times": {"this_property": ["r²SCAN single point with band energies, 5 runs (15 atoms, 486 k-points, spin-polarised): from 22 s (bands at 55 k-points) to 34 s (bands at 320 k-points) on 16 vCPUs (AMD EPYC), summing to 2.4 min.", "BoltzTraP2, band interpolation and Boltzmann transport, 3 runs (15 atoms, 12 bands): from 4 s (55 irreducible k-points) to 5 s (101 irreducible k-points) on 4 vCPUs (AMD EPYC), summing to 13 s.", "Together these used 40 vCPU-minutes."]}}